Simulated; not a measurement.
{"formula": "La5Ni2Ga3", "space_group": "Cmcm", "property": "relaxed structure and formation energy", "method": {"name": "r²SCAN", "program": "dft", "known_error": "On alloys and other crystals with few anions or none in our tests, it missed measured formation enthalpies by 0.05 eV per atom and volumes by 1.5% on average. Its competing phases and elements may have used any of our builds. Put on one zero, their energies agreed within 0.13 meV per atom in nine of ten, but about one magnetic run in fifty ended in another state."}, "notes": ["A learned potential took the relaxation's first steps, and DFT finished it. No distortion of lower symmetry was looked for, except any that an order of spins or orbitals brings, so the crystal may be unstable against one.", "The hull is built from a list of measured and predicted phases of these elements, in the same method. Most of those were relaxed by a learned potential and then loosely by DFT, which in a few left the potential's cell as it was.", "In our tests the cohesive energies of 22 transition metals missed by 0.4 eV per atom on average, and a compound carries its elements' errors in proportion.", "The states at the Fermi level are averaged over about 0.1 eV.", "A label such as La1 counts that element's sites, in the structure's order.", "The formation energy is relative to double hcp La, ferromagnetic fcc Ni and α-Ga.", "Our list of phases has no other structure of this formula, so none was compared."], "structure": {"cell": {"a": 14.131, "b": 6.825, "c": 10.329}, "sites": [["La", "4c", 0, 0.1089, 0.25], ["La", "8e", 0.375, 0, 0], ["La", "8g", 0.2117, 0.7628, 0.25], ["Ni", "8f", 0, 0.1658, 0.5627], ["Ga", "4c", 0, 0.6096, 0.25], ["Ga", "8e", 0.149, 0, 0]], "relaxed_in": "r²SCAN", "before_relaxation": {"source": "a guess, made by putting other elements into another crystal's structure, and relaxing or resizing it with learned potentials", "space_group": "Cmcm", "cell": {"a": 14.142, "b": 6.821, "c": 10.356}, "sites": [["La", "4c", 0, 0.1087, 0.25], ["La", "8e", 0.3756, 0, 0], ["La", "8g", 0.2106, 0.7596, 0.25], ["Ni", "8f", 0, 0.1649, 0.5628], ["Ga", "4c", 0, 0.6064, 0.25], ["Ga", "8e", 0.1485, 0, 0]]}}, "values": {"formation_energy_eV_per_atom": -0.533, "energy_above_hull_meV_per_atom": 0, "cohesive_energy_eV_per_atom": 4.28, "band_gap_eV": 0.0, "states_at_fermi_level_per_eV_per_atom": 0.85, "unenhanced_sommerfeld_coefficient_mJ_per_K2_per_mol_of_atoms": 2.01, "density_g_per_cm3": 6.81, "volume_Å3_per_atom": 24.9, "magnetic_order": "none", "dimensions_of_bonding": 3, "is_polar": false, "nearest_neighbours_Å": {"Ni–Ga": 2.47, "La–Ni": 2.69, "La–Ga": 3.17}, "neighbours": {"La1": "4 Ni (2 at 2.69 and 2 at 3.25 Å, the nearest two 92° apart), 6 Ga (5 at 3.41 and 1 at 3.42 Å) and 2 La at 3.81 Å", "La2": "2 Ni at 2.96 Å, 5 Ga (1 at 3.19, 2 at 3.22 and 2 at 3.43 Å) and 5 La (2 at 3.37, 1 at 3.53 and 2 at 3.82 Å)", "La3": "5 Ga (3 at 3.17 and 2 at 3.71 Å), 7 La at 3.37 to 3.82 Å and 2 Ni at 3.60 Å", "Ni": "3 Ga (1 at 2.47 and 2 at 2.48 Å), 1 Ni at 2.61 Å and 4 La (1 at 2.69, 2 at 2.96 and 1 at 3.25 Å)", "Ga1": "2 Ni at 2.47 Å (103° apart) and 8 La at 3.17 to 3.42 Å", "Ga2": "2 Ni at 2.48 Å (64° apart) and 9 La at 3.17 to 3.71 Å"}, "lowest_mixture_of_other_formulas": [{"formula": "LaNiGa", "space_group": "P2_1/c", "share_of_atoms": 0.433, "formation_energy_eV_per_atom": -0.615, "structure_is_from": "the Materials Project"}, {"formula": "La5Ga3", "space_group": "P4/ncc", "share_of_atoms": 0.391, "formation_energy_eV_per_atom": -0.557, "structure_is_from": "the Materials Project"}, {"formula": "La12Ni6Ga", "space_group": "Im-3", "share_of_atoms": 0.177, "formation_energy_eV_per_atom": -0.27, "structure_is_from": "Alexandria"}], "energy_above_that_mixture_meV_per_atom": -2}, "notes_on_the_results": {"notes": ["The relaxed crystal is itself among the listed phases, one built by analogy with a form of La₅Ni₂Al₃.", "No lower state came from starting with parallel or opposed spins."]}, "run_times": {"relaxation_and_ground_state": ["The learned potential PET-OMat, first guess at the structure, which DFT may not use (20 atoms): 11 s on 4 vCPUs (AMD EPYC).", "r²SCAN single point, 2 runs (20 atoms): 40 s (72 k-points, light settings) and 1.7 min (24 k-points, spin-polarised) on 4 vCPUs (Intel Xeon).", "r²SCAN single point, 19 runs: from 12 s (20 atoms, 72 k-points, spin-polarised, light settings) to 1.8 min (40 atoms, 48 k-points, spin-polarised, light settings) on 16 vCPUs, summing to 10 min.", "r²SCAN relaxation (20 atoms, 108 k-points, 6 steps): 23 s on 16 vCPUs (AMD EPYC).", "r²SCAN single point with band energies (20 atoms, 96 k-points, bands at 106 k-points): 36 s on 16 vCPUs (AMD EPYC).", "Together these used 3.2 vCPU-hours."]}}